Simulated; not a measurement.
{"material": "amorphous Al₃₈Si₂₈Sr₂₀Hf₁₄ oxynitride with 22% N", "nominal_atomic_percent": {"Al": 15.51, "Hf": 5.71, "N": 13.02, "O": 46.17, "Si": 11.43, "Sr": 8.16}, "how_its_cells_were_made": "The learned potential PET-MAD-S 1.6 cooled 6 melts of about 100 atoms (starting temperature 4100 to 4300 K) at 90 to 95 K/ps, with its pressure corrected to DFT's, to 45% of their starting temperature, and then to 300 K in a few ps. VASP, in r²SCAN+rVV10 without spin, then relaxed each glass's atoms and volume at 0 K. Springs kept the hot anions from pairing. So fast a quench leaves more disorder than a real glass has, and the composition may really crystallise or unmix.", "cell": "Number 4 of 6. One cell's values scatter about the glass's.", "atoms_in_the_cell": {"Al": 15, "Hf": 6, "N": 13, "O": 47, "Si": 12, "Sr": 8}, "structure": {"method": "A learned potential's quench, last relaxed in r²SCAN+rVV10 by our DFT code.", "cubic_cell_side_angstrom": 11.036, "positions_angstrom": {"Al": [[10.72, 4.19, 7.74], [7.96, 6.15, 0.29], [8.06, 2.59, 6.48], [3.8, 5.38, 6.99], [5.18, 2.52, 6.33], [5.67, 9.39, 5.0], [0.32, 9.1, 3.81], [9.94, 10.38, 9.78], [1.22, 9.95, 0.37], [1.05, 1.48, 9.16], [5.42, 7.61, 7.76], [9.4, 2.29, 9.33], [5.13, 0.29, 1.83], [2.52, 7.18, 4.84], [7.8, 8.5, 9.41]], "Hf": [[8.68, 1.4, 1.26], [7.2, 3.36, 3.72], [10.25, 3.8, 1.56], [2.22, 3.02, 6.81], [4.64, 9.12, 10.85], [1.95, 4.58, 10.03]], "N": [[8.28, 3.34, 2.08], [10.73, 1.77, 2.15], [0.51, 3.86, 6.11], [4.69, 7.24, 1.04], [5.84, 7.94, 3.72], [8.58, 9.99, 8.68], [3.62, 10.3, 8.96], [0.47, 9.93, 2.09], [5.04, 9.22, 6.78], [8.97, 7.43, 10.36], [6.81, 0.75, 2.35], [2.56, 4.62, 8.08], [0.85, 6.28, 10.2]], "O": [[6.25, 5.14, 3.58], [9.11, 10.96, 3.0], [8.09, 1.59, 4.72], [4.72, 9.59, 1.91], [0.53, 3.22, 9.08], [3.24, 7.66, 3.28], [9.22, 3.2, 7.8], [7.24, 10.18, 4.76], [9.99, 5.64, 8.46], [7.59, 6.72, 1.91], [4.58, 7.41, 9.48], [4.52, 0.97, 6.91], [1.26, 4.13, 0.94], [6.62, 8.97, 10.67], [1.8, 5.63, 4.35], [6.04, 0.02, 8.74], [4.5, 10.68, 4.42], [5.41, 5.89, 7.37], [7.12, 7.69, 8.06], [0.32, 9.44, 9.97], [0.27, 10.95, 4.41], [3.89, 5.03, 10.62], [1.81, 0.55, 10.6], [5.47, 2.19, 4.6], [1.49, 8.57, 4.99], [9.26, 10.79, 0.28], [3.97, 1.41, 2.57], [3.4, 2.15, 9.56], [6.43, 5.59, 10.56], [10.41, 6.15, 5.39], [7.78, 1.58, 9.7], [9.71, 2.64, 10.97], [9.85, 8.73, 4.84], [4.55, 0.31, 0.14], [4.0, 3.8, 6.12], [1.63, 1.23, 7.54], [10.89, 4.36, 3.42], [2.58, 8.87, 0.21], [6.5, 3.12, 7.24], [2.85, 1.75, 4.9], [10.57, 7.39, 2.98], [7.97, 0.97, 7.17], [3.18, 6.92, 6.42], [8.15, 6.77, 4.42], [9.52, 5.22, 0.17], [8.18, 3.95, 5.32], [10.45, 0.88, 9.02]], "Si": [[6.87, 6.61, 3.38], [7.66, 0.33, 3.76], [9.72, 7.2, 4.36], [3.4, 0.6, 10.02], [7.6, 0.32, 8.61], [10.81, 0.28, 2.86], [4.63, 8.03, 2.52], [4.82, 10.6, 7.76], [4.21, 1.22, 4.17], [0.38, 4.95, 4.83], [10.2, 6.27, 10.0], [4.93, 6.27, 10.75]], "Sr": [[2.02, 8.01, 8.83], [9.5, 10.53, 6.25], [1.63, 6.78, 1.6], [8.73, 8.89, 1.56], [7.82, 5.69, 6.95], [2.38, 10.6, 5.93], [5.62, 3.28, 9.56], [1.95, 2.85, 2.82]]}}, "density": {"method": "The volume that VASP's r²SCAN+rVV10 gave after the learned potential's quench.", "known_error": "It was 4% from the measured density (root mean square) in 45 oxide glasses and dense films.", "g_per_cm3": 4.26}, "thermal_conductivity": {"method": "Calculated by the harmonic theory of Allen and Feldman, in r²SCAN+rVV10 without spin, by our plane-wave PAW DFT code. That relaxed the cell's atoms again at its volume, to 0.003 eV/Å, and found its force constants by perturbation theory, at 500 eV and Γ. They were interpolated to 4×4×4 wavevectors, with the long-ranged forces of the Born charges. A mode's diffusivity sums its couplings to the others by the heat flux, and we gave that sum's delta function a Gaussian's standard deviation of 1.3 meV, which is four spacings of the lower half of the modes. The modes have Bose–Einstein statistics, and the structure is frozen at every temperature. Anharmonicity, the long free paths of sound waves, any electrons' heat and a film's interfaces are left out.", "known_error": "It usually reads low, and it failed its check on films. For about 55 bulk oxide glasses at room temperature, it gave a median 0.8 of the measured value, and 0.65 to 1.1 for eight in ten. About a quarter of those were measured as diffusivities, which we multiplied by our own heat capacities. For 19 oxide and nitride films the median was 0.8 too, but that range was 0.5 to 1.6, and it predicted the changes between one laboratory's films no better than assuming none. In–Zn and In–Ga–Zn oxides read 0.45 to 0.75, and no oxide of Hf or Zr could be checked. Other temperatures are nearly unchecked, and the cold values can be much lower still, as Si₃N₄'s was at 100 K.", "cautions": ["Some of these results are doubtful; see the notes after them."], "at_300_k_w_per_m_k": 0.776, "along_x_y_and_z_at_300_k_w_per_m_k": [0.843, 0.76, 0.725], "by_temperature_w_per_m_k": {"100 K": 0.367, "150 K": 0.52, "200 K": 0.632, "250 K": 0.715, "300 K": 0.776, "400 K": 0.857, "500 K": 0.906, "600 K": 0.937}, "notes_on_the_results": {"cautions": ["In this cell, some interpolated modes away from Γ are imaginary, and are left out."]}}, "dielectric_response": {"method": "Perturbation theory in r²SCAN+rVV10 by our DFT code, on a shifted 2×2×2 mesh, with the ions' part from the harmonic modes at Γ. One soft mode can dominate that part in a cell.", "known_error": "These weren't themselves checked against measurements. In 356 oxide cells both constants were a median 2% above those of a method in VASP, whose static constant erred by about 25% against measured oxides. That one was 1.6 to 1.8 times too high for five of nine films with much La or Zr, and only 0.4 to 0.6 of the four highest measured constants, those of Nb₂O₅, SrTa₂O₆, LaLuO₃ and a bismuth borate.", "electronic_dielectric_constant": 3.23, "static_dielectric_constant": 15.4, "mean_born_charges_e": {"Al": 2.72, "Hf": 4.26, "N": -2.35, "O": -1.99, "Si": 3.11, "Sr": 2.55}}, "run_times": ["r²SCAN+rVV10 relaxation, perturbation theory with a field and Allen–Feldman sums in our DFT code (101 atoms): 472 s on 16 vCPUs (AMD EPYC)."]}